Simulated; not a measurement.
{"formula": "YbSe", "space_group": "Fm-3m", "property": "the bulk modulus, at the volume where the RPA's energy is least", "method": {"name": "the RPA on the bulk modulus, starting from the crystal as relaxed in r²SCAN+rVV10", "program": "our DFT code", "by_quantity": ["bulk modulus: RPA"], "in_general": "Exact exchange plus correlation in the random-phase approximation (RPA), on r²SCAN's orbitals, at five volumes, without vibrations. The ground state's own method gives the curve's shape. Against measurements listed by Goldzak et al. (2022) and Levämäki et al. (2014), it missed on average by 2% for seven simple insulators, 4% for ten nonmagnetic transition metals and 7% for five soft metals. r²SCAN missed by 3, 8 and 6%. VASP gives the exchange and correlation energies, or our DFT code for a soft metal, and in a check the other repeats them. Our own scripts choose the cells, combine and extrapolate the runs, and fit the curve.", "caveats": ["The error is judged from the energies' scatter and their changes with the settings, and from the error of the volume, on which a modulus depends steeply. It leaves out the RPA's own error."]}, "notes": ["Our DFT code calculated the energy by the RPA, with exact exchange, on r²SCAN's orbitals, at 19.80, 21.88, 24.18, 26.72 and 29.53 Å³ per atom.", "The error is judged from the energies' scatter and their changes with the settings, and from the error of the volume, on which a modulus depends steeply. It leaves out the RPA's own error. The calculations went as far as 216 k-points."], "structure": {"cell": {"a": 5.783}, "sites": [["Yb", "4a", 0, 0, 0], ["Se", "4b", 0.5, 0.5, 0.5]], "relaxed_in": "r²SCAN+rVV10", "starting_structure": "a measured one from the Crystallography Open Database"}, "values": {"bulk_modulus_by_the_RPA_in_GPa": 57}, "notes_on_the_results": {"notes": ["Bulk modulus by the RPA: 57 ± 3 GPa, at zero pressure and without vibrations. That is at 24.53 Å³ per atom, where its energy is least.", "From the same cells r²SCAN+rVV10 gives 59 GPa, at its own 24.18 Å³ per atom, and 56 at the RPA's volume. The two methods' own moduli differ by no more than the error, so this doesn't settle which is the larger.", "At those volumes the RPA's energy lies 236, 61, 0, 27 and 129 meV per atom above the lowest of them, and r²SCAN+rVV10's figures are 210, 48, 0, 41 and 153.", "r²SCAN+rVV10's curve is scaled and tilted to fit the RPA's energies, which scatter about it by 1.2 meV per atom. The symmetry is kept, so nothing here tests whether the crystal is stable."], "on_the_method": {"uncertainty_of_the_calculation": {"bulk modulus": "2.5 GPa"}}}, "run_times": {"this_calculation": ["Our DFT code, r²SCAN+rVV10 relaxation in a fixed cell, 5 runs (2 atoms, 16×16×16 k-mesh, 1 step): 6 to 8 s each on 4 vCPUs (AMD EPYC), summing to 36 s.", "Our DFT code, RPA@r²SCAN total energy at reduced cutoffs with its ground state, 5 runs (2 atoms, 5×5×5 k-mesh, 200 eV response cutoff): from 3.1 min (90 empty bands) to 11 min (134 empty bands) on 16 vCPUs (AMD EPYC), summing to 31 min.", "Our DFT code, RPA@r²SCAN total energy at reduced cutoffs with its ground state, 5 runs (2 atoms, 6×6×6 k-mesh, 200 eV response cutoff): from 8.9 min (90 empty bands) to 27 min (99 empty bands) on 32 vCPUs, summing to 75 min.", "Our DFT code, r²SCAN single point, 5 runs (2 atoms, 800 eV cutoff): from 6 s (16×16×16 k-mesh) to 14 s (18×18×18 k-mesh) on 4 vCPUs (AMD EPYC), summing to 47 s.", "Our DFT code, RPA@r²SCAN total energy with its ground state, 3 runs (2 atoms, 5×5×5 k-mesh, 400 eV response cutoff): from 5.5 min (311 empty bands) to 11 min (281 empty bands) on 16 vCPUs, summing to 26 min.", "Our DFT code, RPA@r²SCAN total energy with its ground state, 2 runs (2 atoms, 5×5×5 k-mesh, 400 eV response cutoff): 6.6 min (343 empty bands) and 9.1 min (379 empty bands) on 32 vCPUs.", "Together these used 64 vCPU-hours."]}}